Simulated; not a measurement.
{"formula": "C4H5DyN2O7S", "space_group": "P2_1/c", "property": "one free layer's structure and bands, and the energy to peel it off the crystal", "method": {"name": "r²SCAN+rVV10", "program": "our DFT code", "known_error": "In our tests its exfoliation energies lay within the wide scatter of measurements for three crystals and 35% under the one measurement for a fourth, the gaps of 11 monolayers were on average a fifth narrower than tunnelling spectra give on a substrate (which itself narrows them), and the ionisation energies of three dichalcogenides were within 0.15 eV of the usual values on a substrate, so that with the narrow gaps their affinities came out 0.4 to 0.6 eV too large, while wide-gap BN's ionisation energy was 1.5 eV too small."}, "notes": ["The layers touch through hydrogen atoms and may be held by hydrogen bonds, which hold none of the crystals in our tests.", "The band edges leave out the 4f levels of Dy, which may really lie in the gap and set the ionisation energy or the affinity.", "The layer's values leave out spin–orbit coupling.", "The shortest contact between the crystal's layers is O–H.", "The layer was relaxed with about 14 Å of vacuum between its images, keeping its symmetry, and wasn't tested for distortions or unstable vibrations. Its cell is converged to about 0.3% by its stress, with any steps made between relaxations in fixed cells.", "The space group and the ground state are the bulk crystal's, as are the sizes of the errors in the later notes, though their warnings about the method hold for the layer too.", "The remaining notes are on the crystal's structure and ground state.", "Dy is calculated as trivalent, with its 4f electrons held in the core, so their moment and levels are left out. Its PAW file is pslibrary's, regenerated with an added f projector that was set by agreement with VASP.", "The gap in r²SCAN+rVV10 is usually too narrow, but the 4f levels that are left out, above all Pr's and Tb's, can really lie inside a wide gap, and make the real one narrower still."], "values": {"exfoliation_energy_meV_per_Å2": 55.0, "exfoliation_energy_meV_per_atom": 53, "exfoliation_energy_without_relaxing_the_layer_meV_per_Å2": 68.5, "layer_band_gap_eV": null, "layer_band_gap_at_least_eV": 4.35, "layer_ionisation_energy_eV": 4.55, "layer_magnetic_order_without_4f_moments": "none", "layer_thickness_between_outermost_nuclei_Å": 12.61, "layer_strain_when_freed_percent": {"least": -0.5, "greatest": 0.2}, "layer_spacing_in_the_crystal_Å": 10.53, "shortest_contact_between_layers_Å": 2.19}, "structure": {"free_layer": {"layer_group_in_its_standard_setting": "p2_1/b11", "cell": {"a": 6.369, "b": 12.019, "gamma": 90.0}, "columns": ["element", "x", "y", "height_Å"], "atoms": [["Dy", 0.1325, 0.062, -1.673], ["Dy", 0.3675, 0.562, -1.673], ["Dy", 0.6325, 0.438, 1.673], ["Dy", 0.8675, 0.938, 1.673], ["C", 0.0581, 0.3685, -5.018], ["C", 0.4419, 0.8685, -5.018], ["C", 0.1303, 0.5481, -4.876], ["C", 0.3697, 0.0481, -4.876], ["C", 0.1934, 0.3888, -3.984], ["C", 0.3066, 0.8888, -3.984], ["C", 0.2396, 0.8164, -2.872], ["C", 0.2604, 0.3164, -2.872], ["C", 0.7396, 0.6836, 2.872], ["C", 0.7604, 0.1836, 2.872], ["C", 0.6934, 0.1112, 3.984], ["C", 0.8066, 0.6112, 3.984], ["C", 0.6303, 0.9518, 4.876], ["C", 0.8697, 0.4519, 4.876], ["C", 0.5581, 0.1315, 5.018], ["C", 0.9419, 0.6315, 5.018], ["O", 0.2138, 0.2152, -2.939], ["O", 0.2862, 0.7152, -2.939], ["O", 0.693, 0.5415, -2.792], ["O", 0.807, 0.0415, -2.792], ["O", 0.6255, 0.8766, -1.956], ["O", 0.8745, 0.3766, -1.956], ["O", 0.1451, 0.8646, -1.925], ["O", 0.3549, 0.3646, -1.925], ["O", 0.0111, 0.5603, -1.457], ["O", 0.4889, 0.0603, -1.457], ["O", 0.6798, 0.5011, -0.502], ["O", 0.8202, 0.0011, -0.502], ["O", 0.0386, 0.2138, -0.387], ["O", 0.4614, 0.7138, -0.387], ["O", 0.5386, 0.2862, 0.387], ["O", 0.9614, 0.7862, 0.387], ["O", 0.1798, 0.9989, 0.502], ["O", 0.3202, 0.4989, 0.502], ["O", 0.5111, 0.9397, 1.457], ["O", 0.9889, 0.4397, 1.457], ["O", 0.6451, 0.6354, 1.925], ["O", 0.8549, 0.1354, 1.925], ["O", 0.1255, 0.6234, 1.956], ["O", 0.3745, 0.1234, 1.956], ["O", 0.193, 0.9585, 2.792], ["O", 0.307, 0.4585, 2.792], ["O", 0.7138, 0.2848, 2.939], ["O", 0.7862, 0.7848, 2.939], ["N", 0.0215, 0.4707, -5.583], ["N", 0.4785, 0.9707, -5.583], ["N", 0.237, 0.5004, -3.915], ["N", 0.263, 0.0004, -3.915], ["N", 0.737, 0.9996, 3.915], ["N", 0.763, 0.4996, 3.915], ["N", 0.5215, 0.0293, 5.583], ["N", 0.9785, 0.5293, 5.583], ["H", 0.5838, 0.9871, -6.305], ["H", 0.9162, 0.4871, -6.305], ["H", 0.5214, 0.7939, -5.325], ["H", 0.9786, 0.2939, -5.325], ["H", 0.1238, 0.6363, -5.066], ["H", 0.3762, 0.1363, -5.066], ["H", 0.5237, 0.7796, -0.81], ["H", 0.9763, 0.2796, -0.81], ["H", 0.0347, 0.7996, -0.46], ["H", 0.4653, 0.2996, -0.46], ["H", 0.5347, 0.7004, 0.46], ["H", 0.9653, 0.2004, 0.46], ["H", 0.0237, 0.7204, 0.81], ["H", 0.4763, 0.2204, 0.81], ["H", 0.6238, 0.8637, 5.066], ["H", 0.8762, 0.3637, 5.066], ["H", 0.0214, 0.7061, 5.325], ["H", 0.4786, 0.2061, 5.325], ["H", 0.0838, 0.5129, 6.305], ["H", 0.4162, 0.0129, 6.305], ["S", 0.6777, 0.9922, -1.702], ["S", 0.8223, 0.4922, -1.702], ["S", 0.1777, 0.5078, 1.702], ["S", 0.3223, 0.0078, 1.702]], "relaxed_in": "r²SCAN+rVV10"}, "bulk_crystal": {"cell": {"a": 11.055, "b": 6.403, "c": 11.995, "beta": 107.7}, "sites": [["Dy", "4e", 0.1599, 0.1362, 0.1057], ["C", "4e", 0.2742, 0.2239, 0.891], ["C", "4e", 0.3889, 0.2344, 0.9918], ["C", "4e", 0.485, 0.7379, 0.9976], ["C", "4e", 0.4891, 0.2288, 0.1763], ["O", "4e", 0.0424, 0.0215, 0.2245], ["O", "4e", 0.0502, 0.6795, 0.5099], ["O", "4e", 0.133, 0.0103, 0.6004], ["O", "4e", 0.1754, 0.1563, 0.9128], ["O", "4e", 0.1991, 0.6227, 0.9389], ["O", "4e", 0.2623, 0.6967, 0.627], ["O", "4e", 0.2791, 0.2188, 0.2923], ["N", "4e", 0.3746, 0.2135, 0.1012], ["N", "4e", 0.4238, 0.7434, 0.8805], ["H", "4e", 0.0359, 0.0585, 0.8102], ["H", "4e", 0.0823, 0.5267, 0.8045], ["H", "4e", 0.3291, 0.7236, 0.8437], ["H", "4e", 0.4327, 0.7189, 0.0593], ["H", "4e", 0.4875, 0.722, 0.2302], ["S", "4e", 0.1628, 0.6765, 0.0423]], "relaxed_in": "r²SCAN+rVV10", "starting_structure": "a measured one from the Crystallography Open Database"}}, "ground_state": {"method": "r²SCAN+rVV10", "program": "our DFT code", "energy_above_hull_meV_per_atom": 92, "magnetic_order_without_4f_moments": "none"}, "notes_on_the_results": {"notes": ["The layer changes its shape when it's freed, with atoms moving by up to 2.1 Å.", "The lowest empty level is the vacuum's and isn't bound to the layer, so the calculation gives only a lower bound on the layer's gap.", "The layer's gap in HSE06 isn't given, since that is set up only for a layer with a gap of its own whose two faces' vacuum levels differ by under 0.5 eV."]}, "run_times": {"this_property": ["Our DFT code, r²SCAN+rVV10 single point, 5 runs (80 atoms): from 14 s (24 k-points) to 27 s (8 k-points, cell with vacuum) on 16 vCPUs (AMD EPYC), summing to 97 s.", "Our DFT code, r²SCAN+rVV10 relaxation in a fixed cell, 4 runs (80 atoms, 8 k-points, cell with vacuum): from 60 s (8 steps) to 95 s (16 steps) on 16 vCPUs (AMD EPYC), summing to 5.2 min.", "Our DFT code, r²SCAN+rVV10 single point with band energies, 2 runs (80 atoms, 8 k-points, cell with vacuum): 34 s (bands at 10 k-points) and 86 s (bands at 36 k-points) on 16 vCPUs (AMD EPYC).", "Together these used 2.3 vCPU-hours."]}}